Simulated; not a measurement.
{"formula": "Sc3SnTe2", "space_group": "C2/m", "property": "orbital make-up of the electronic states", "method": {"name": "r²SCAN+rVV10, with Löwdin's projections of the states", "program": "our DFT code", "known_error": "In our tests on 61 crystals, our DFT code and VASP agreed within 0.05 eV on a centre and 1 point on a share nine times in ten, but another choice of orbitals often changes a share by 10 to 60% of itself, and typically moves a centre by 0.1 eV, or by 0.3 for an early metal's d and 0.7 for a metal's p."}, "notes": ["Our DFT code projects the states on free atoms' orbitals, made orthogonal by Löwdin's method, and our own script averages over energy, so counts and shares are approximate.", "A shell's centre is the mean energy of the middle 80% of its filled states, over all its element's atoms, and its marks are the means around their 10% and 90% points. Its count includes its share of the bonds, so a formally empty shell has one too.", "Energies are from the Fermi level, and states are counted down to −17 eV. A shell may have gaps between its marks, so its centre is a mean and needn't be a level. Weight in a distant band can pull a mark far out, and the centre too.", "Densities of states are of both spins, and are converged to about 5%, except beside narrow peaks and in dips. Those at the Fermi level are averaged over about 0.1 eV, so beside a steep edge they take in its tail.", "The rest of the states lies in shells that aren't named, such as most elements' outer s, or in no orbital, as between the atoms. Most metals' empty p shells aren't projected on, so their neighbours' counts and shares take in part of that weight.", "The d shell of Sc is wide enough to take in part of the neighbours' states, so its weight in the filled states and at the Fermi level can be too high.", "These states are calculated without spin–orbit coupling, which would split Sn 5p and Te 5p."], "values": {"filled_shells": {"Sc 3d": {"electrons_per_atom": 1.9, "centre_eV": -2.63, "lower_mark_eV": -6.7, "upper_mark_eV": -0.5}, "Sn 5s": {"electrons_per_atom": 1.5, "centre_eV": -7.81, "lower_mark_eV": -8.3, "upper_mark_eV": -5.8}, "Sn 5p": {"electrons_per_atom": 3.4, "centre_eV": -2.17, "lower_mark_eV": -4.7, "upper_mark_eV": -1.2}, "Te 5s": {"electrons_per_atom": 1.7, "centre_eV": -12.66, "lower_mark_eV": -13.1, "upper_mark_eV": -11.8}, "Te 5p": {"electrons_per_atom": 4.7, "centre_eV": -4.32, "lower_mark_eV": -5.6, "upper_mark_eV": -2.9}}, "states_at_the_fermi_level_per_eV_per_atom": 0.38, "mean_states_per_eV_per_atom_in_ranges_from_the_fermi_level": {"−1.5 to 0 eV": 0.3, "−0.3 to 0 eV": 0.3, "0 to 0.3 eV": 0.53, "0 to 1.5 eV": 1.37}, "shares_at_the_fermi_level_percent": {"Sc 3d": 84, "Te 5p": 5, "Sn 5p": 4, "the rest": 7}, "states_at_the_fermi_level_per_eV_per_atom_of_its_element": {"Sc 3d": 0.64, "Sn 5s": 0.003, "Sn 5p": 0.089, "Te 5s": 0.003, "Te 5p": 0.052}}, "structure": {"cell": {"a": 7.186, "b": 12.451, "c": 7.206, "beta": 109.43}, "sites": [["Sc", "4i", 0.2636, 0, 0.7626], ["Sc", "8j", 0.2487, 0.3289, 0.7604], ["Sn", "4g", 0, 0.3326, 0], ["Te", "2a", 0, 0, 0], ["Te", "2d", 0, 0.5, 0.5], ["Te", "4h", 0, 0.1639, 0.5]], "relaxed_in": "r²SCAN+rVV10", "starting_structure": "a calculated one from the Alexandria database"}, "ground_state": {"method": "r²SCAN+rVV10", "program": "our DFT code", "energy_above_hull_meV_per_atom": 27, "magnetic_order": "none"}, "notes_on_the_results": {"notes": ["Within 1.5 eV of the Fermi level the density of states, per eV and atom and averaged over about 0.1 eV, is highest (3.05) at the upper end of that range. Within 1.5 eV of the Fermi level it is lowest (0.14) at −0.80 eV."]}, "run_times": {"this_property": ["Our DFT code, r²SCAN+rVV10 single point with density of states (12 atoms, 6×6×6 k-mesh, 1,210-point k-mesh for the density of states): 57 s on 16 vCPUs (AMD EPYC)."]}}